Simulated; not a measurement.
{"formula": "CsNaTiTe3", "space_group": "C2/c", "property": "electric field gradients and quadrupole couplings", "method": {"name": "r²SCAN+rVV10", "program": "dft", "known_error": "In our tests on 74 crystals, 83 quadrupole couplings of various elements lay typically 10% from the measured ones, and within 25% four times in five, though small ones can be far off."}, "notes": ["The gradients are for atoms at rest. Vzz is the tensor's principal value of largest size. A coupling is the size of eQVzz/h, for the isotope's tabulated quadrupole moment Q (Stone, IAEA, INDC(NDS)-0833, 2021). A site's number counts its element's sites in the structure's order.", "Spin–orbit coupling is left out, which can move the gradients at and beside Te. In our tests it moved some heavy elements' by next to nothing, and Bi's in Bi₂Se₃ by over half.", "The remaining notes are on the crystal's structure and ground state.", "Without spin–orbit coupling, a narrow gap in r²SCAN+rVV10 of a compound of Sb, Te, Hg or Tl can be too wide as well as too narrow."], "caution": "Some of these results are doubtful; see the notes after them.", "structure": {"cell": {"a": 7.904, "b": 14.973, "c": 7.548, "beta": 100.25}, "sites": [["Cs", "4e", 0, 0.2448, 0.25], ["Na", "4e", 0, 0.9249, 0.25], ["Ti", "4e", 0, 0.5529, 0.25], ["Te", "4e", 0, 0.7234, 0.25], ["Te", "8f", 0.2258, 0.4649, 0.501]], "relaxed_in": "r²SCAN+rVV10", "starting_structure": "a calculated one, made by putting other elements into a structure from the Materials Project or the Crystallography Open Database and relaxing it with the learned potential PET-OMat"}, "values": {"sites": {"Cs": {"Vzz_1e21_V_per_m2": -3.57, "asymmetry": 0.89, "isotope": "133Cs", "quadrupole_coupling_size_MHz": 0.296, "highest_NQR_line_MHz": 0.058}, "Na": {"Vzz_1e21_V_per_m2": 0.17, "asymmetry": 0.07, "Vzz_axis": "at 90° to its shortest bond (to Te)", "isotope": "23Na", "quadrupole_coupling_size_MHz": 0.427, "highest_NQR_line_MHz": 0.214}, "Ti": {"Vzz_1e21_V_per_m2": -1.23, "asymmetry": 0.65, "isotope": "49Ti", "quadrupole_coupling_size_MHz": 7.36, "highest_NQR_line_MHz": 1.51}, "Te1": {"Vzz_1e21_V_per_m2": -3.05, "asymmetry": 0.46}, "Te2": {"Vzz_1e21_V_per_m2": -8.45, "asymmetry": 0.64}}}, "ground_state": {"method": "r²SCAN+rVV10", "program": "dft", "energy_above_hull_meV_per_atom": 20, "magnetic_order": "none"}, "notes_on_the_results": {"notes": ["Where the asymmetry is near 1, Vzz's sign and axis say little."]}, "run_times": {"this_property": ["r²SCAN+rVV10 single point with electric field gradients (12 atoms, 96 k-points): 24 s on 16 vCPUs (Intel Xeon)."]}}